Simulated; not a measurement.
{"material": "amorphous C₅₄H₄₆ at 1.783 g/cm³", "nominal_atomic_percent": {"C": 54.0, "H": 46.0}, "how_its_cells_were_made": "Learned potentials (NEPs) cooled 6 melts of about 148 atoms (starting temperature 4000 K) at 8.8 to 35 K/ps, at the stated density. Of several coolings of each, the amorphous one of lowest energy was annealed by the learned potential PET-MAD. The amorphous ones were 6 from NEP89. VASP, in r²SCAN+rVV10 without spin, then relaxed each glass's atoms at 0 K. Springs hindered gas molecules from forming while it was hot. The density is an input. So fast a quench leaves far more dangling bonds than a real film has, and the composition may really crystallise or unmix.", "remarks": ["Some of these results are doubtful; see the notes after them."], "cells": 6, "density": {"method": "It's an input.", "g_per_cm3": 1.78}, "pressure": {"method": "The static pressure at that density, in r²SCAN+rVV10 by our DFT code.", "known_error": "It was within 1.5 GPa of VASP's in 19 films. It depends on the quench, and isn't a prediction of a deposited film's stress.", "gpa": 8.3}, "thermal_conductivity": {"method": "Calculated by the harmonic theory of Allen and Feldman, in r²SCAN+rVV10 without spin, by our plane-wave PAW DFT code. That relaxed each cell's atoms again at its volume, to 0.003 eV/Å, and found its force constants by perturbation theory, at 500 eV and the k-point (¼, ¼, ¼). They were interpolated to 4×4×4 wavevectors, with the long-ranged forces of the Born charges. Those forces are left out in cells 2, 4, 5 and 6, and the levels there are smeared by 0.05 eV. A mode's diffusivity sums its couplings to the others by the heat flux, and we gave that sum's delta function a Gaussian's standard deviation of 2.5 to 2.6 meV, which is four spacings of the lower half of the modes. The modes have Bose–Einstein statistics, and the structure is frozen at every temperature. Anharmonicity, the long free paths of sound waves, any electrons' heat and a film's interfaces are left out.", "known_error": "It failed its check, and can read far too low. For 17 films of silicon nitride, silicon and carbon at room temperature, it gave a median 0.7 of the measured value, and 0.4 to 1.0 for eight in ten. It told them apart no better than one constant does. Hydrogenated silicon came out at a third of the measured value, and a bulk diamond-like carbon at under a tenth. Three carbon films read 0.8 to 1.5 at room temperature, and 0.4 to 0.9 at 100 K.", "numerical_tests": "In tests on ten networks' cells, more k-points moved the value at 300 K by 1% or less, and the Born charges' forces by up to 3%. Twice the atoms raised silicon's by 11%. VASP's force constants, with our own sum, agreed within about 1% in one cell.", "at_300_k_w_per_m_k": 0.936, "its_standard_error_over_the_cells": 0.02, "by_cell_at_300_k_w_per_m_k": {"1": 0.903, "2": 0.898, "3": 0.914, "4": 0.924, "5": 0.984, "6": 0.993}, "thermal_diffusivity_at_300_k_mm2_per_s": 0.505, "by_temperature_w_per_m_k": {"100 K": 0.351, "150 K": 0.54, "200 K": 0.698, "250 K": 0.828, "300 K": 0.936, "400 K": 1.1, "500 K": 1.22, "600 K": 1.3}, "notes_on_the_results": {"cautions": ["Cell 2: Its response to a field was very uneven, or off by over 10% by the program's estimate, so it was run again without the field."]}}, "minimum_thermal_conductivity": {"method": "Cahill and Pohl's formula, for comparison, with the speeds of sound from Voigt's averages of VASP's r²SCAN+rVV10 elastic constants. For those a learned potential proposed how the ions follow a strain.", "known_error": "For 17 films, the value at 300 K was a median 0.75 of the measured one, and 0.55 to 1.5 for eight in ten. It told them apart no better than one constant does.", "longitudinal_and_transverse_speeds_km_per_s": [9.02, 4.71], "at_300_k_w_per_m_k": 1.9, "at_high_temperature_w_per_m_k": 3.0}, "thermodynamics": {"method": "Our harmonic sums over the same r²SCAN+rVV10 modes of our DFT code, at constant volume.", "known_error": "They weren't checked against measurements. They leave out anharmonicity, expansion, the glass transition and the configurational entropy.", "heat_capacity_j_per_g_k": {"100 K": 0.252, "150 K": 0.444, "200 K": 0.639, "250 K": 0.838, "300 K": 1.04, "400 K": 1.42, "500 K": 1.75, "600 K": 2.02}, "vibrational_entropy_at_300_k_j_per_k_and_mole_of_atoms": 5.32, "zero_point_energy_mev_per_atom": 235.0}, "vibrations": {"method": "Our sums over the same harmonic r²SCAN+rVV10 modes and Allen–Feldman diffusivities of our DFT code, with the cells pooled. A participation ratio is 1 where all atoms share a mode's energy equally.", "known_error": "They weren't checked against measurements. In four cells of various glasses, VASP's wavenumbers agreed within about 5 cm⁻¹ (root mean square). So small a cell describes the lowest band poorly, and overstates a localised mode's participation ratio.", "columns": ["per cent of the modes", "their mean diffusivity in mm²/s", "per cent of the conductivity at 300 K", "their mean participation ratio at Γ", "per cent of the infrared intensity at Γ, by the Born charges of cells 1 and 3"], "by_wavenumber_per_cm": {"0 to 200": [5.2, 0.912, 31.2, 0.28, 0.4], "200 to 400": [9.9, 0.589, 33.7, 0.33, 1.9], "400 to 600": [9.5, 0.469, 19.5, 0.35, 4.5], "600 to 800": [8.6, 0.359, 9.1, 0.3, 6.1], "800 to 1000": [10.1, 0.205, 3.7, 0.24, 16.7], "1000 to 1200": [10.8, 0.149, 1.6, 0.24, 11.4], "1200 to 1400": [15.5, 0.113, 0.9, 0.2, 13.3], "1400 to 1600": [12.4, 0.068, 0.2, 0.14, 14.8], "1600 to 1800": [2.6, 0.03, 0.0, 0.06, 5.7], "2800 to 3000": [1.0, 0.003, 0.0, 0.01, 1.8], "3000 to 3200": [10.9, 0.004, 0.0, 0.02, 19.9], "3200 to 3400": [3.4, 0.002, 0.0, 0.01, 3.5]}}, "notes_on_the_results": {"remarks": ["The cells together hold free molecules, which a real film might lose: 1 C2H6."]}, "run_times": ["r²SCAN+rVV10 relaxation, perturbation theory with a field and Allen–Feldman sums in our DFT code, 3 runs (148 atoms): 661 to 756 s each on 16 vCPUs (AMD EPYC).", "r²SCAN+rVV10 relaxation, perturbation theory and Allen–Feldman sums in our DFT code, 4 runs (147 to 148 atoms): 616 to 656 s each on 16 vCPUs (AMD EPYC)."]}